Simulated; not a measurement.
{"material": "amorphous SiO₂/largely crystalline HfO₂ with an oxide layer of V, at 10.9×10¹⁴ cations/cm²", "family": "thinner and thicker dipole layers between amorphous silica and largely crystalline hafnia", "design": {"dopant": "V", "codopant": null, "share": 50, "cations": 12}, "added_cations_1e14_per_cm2": {"V": 10.88}, "method": "Learned potentials made this structure. NEP89 quenched the two films, and PET-MAD relaxed them, and then, with every mass set to 25 u, melted the middle of the stack at 5000 K, held it at 3200 K for 4.5 ps, cooled it to 1400 K in 9 ps and then to 100 K, and relaxed it. r²SCAN at 500 eV (PAW, Γ point, dipole correction) then relaxed it for up to 12 steps, towards 0.12 eV/Å. Atoms tagged 0 stayed where the potentials put them, and those tagged 2 moved as one body. The undoped stacks' and crystalline oxides' values were calculated beforehand in the DFT code, with the same PAW files. A threshold shift is the vacuum step of a blank, which is the same stack with a layer of HfO₂, less this stack's. Each film's order is measured by the strongest Bragg peak of its outermost 12 cations, which is 1 in a perfect crystal. With only that many atoms, even a glass has a sizeable peak by chance. They are mostly atoms that are held during the melt, so either film can be less ordered nearer the layer. A cell counts only if a chain of bonds to oxygen joins the silica to the hafnia. By our own rule, a bond is within 1.25 times the sum of two covalent radii, or 3.1 Å for Ag, Cd, Hg, Tl, Pb, Bi and Po. This test wasn't applied to the blank's cells, or to those of the check against measurements. The blank's layer has as many cations as this one. What HSE06 adds to the blank is taken from a blank with eight.", "check_against_measurements": "At this dose the method failed its check. With La, Al and Y, mean shifts from the blank were 0.37 V off, where predicting no shift gives 0.29, though the three came out in the measured order. From the stack with no layer, which wasn't the check's zero, they were 0.20 V off. The measured values were interpolated or scaled from other doses, and the other elements and quantities are unchecked at this one. No measured shift was compared for V.", "limits": "There is no silicon channel, gate metal or fixed charge, and the layer was put at the interface by hand. The potentials have no explicit long-range electrostatics. PET-MAD's energies favour large dipoles more than r²SCAN's do, so it probably exaggerates differences between layers. The slab's free faces can set its gap. The melt's height is fixed by an assumed volume for each oxide, which the added thickness mostly repeats.", "zero_of_the_shifts": "The blank only adds HfO₂ to HfO₂, which should shift nothing, yet its vacuum step lies 0.41 ± 0.05 V from that of the stack with no layer, for an unknown cause. So the zero of these shifts is unsure by about that much, and those from the blank were mostly more negative than the measured ones.", "threshold_shift_of_all_cells_V": {"mean": -0.652, "standard_error": 0.079, "cells": 111, "mean_from_the_stack_with_no_layer": -0.259}, "r2SCAN": {"vacuum_step_hafnia_less_silica_eV": -1.521, "slab_gap_eV": 2.098, "highest_filled_state_shares": {"O": 0.95, "Si": 0.0, "Hf": 0.04, "V": 0.0}, "lowest_empty_state_shares": {"O": 0.24, "Si": 0.0, "Hf": 0.02, "V": 0.74}, "threshold_shift_V": -0.357, "largest_force_left_eV_per_angstrom": 0.103, "dopants": {"V": {"effective_coordination_number": 3.91, "oxygen_bond_angstrom": 1.737, "share_of_its_oxygens_on_Si": 0.16, "share_of_its_oxygens_on_Hf": 0.51}}, "strongest_Bragg_peak_of_the_outermost": {"Hf": 1.0, "Si": 0.51}, "fewest_bonds_to_cut_to_part_the_films": 4, "Si_O_Si_bridges": 44, "oxygens_on_one_Si": 8, "O_O_bonds": 0}, "structure_from_the_learned_potentials": {"cell_angstrom": [10.5, 10.5, 32.0], "elements": "O O O O O O Si O O O O Si O Si O O O O O O Si Si O O O Si O O Si Si O O Si O O O Si Si O O O Si O Si O Si O O O O O Si Si Si O O Si Si O Si O Si O Si O O O Si O O O Si O O O Hf O O O Hf Hf Hf O O O Hf Hf O O O O O O O O O O O Hf O O Hf O Hf O Hf O O Hf Hf O O Hf O O Hf Hf Hf O O O O O Hf Hf Hf O O O O O O Hf O O O Hf Hf O O Hf Hf O O O V O O O V O V V O O V O O O O V V O O O O O V O O O V O O O V O O O O O O V O O V", "tags": "100011010110110101000100011010111101001101001011100110001101101100100010121122221211212212122221111112212112212121122112222121111212211211122212111111111111111111111111111111111111111111", "positions_angstrom": [[9.522, 8.306, 15.216], [0.661, 9.747, 8.331], [6.392, 0.08, 6.066], [7.056, 6.276, 7.956], [9.364, 1.535, 11.965], [6.613, 4.406, 9.851], [3.548, 4.322, 8.578], [2.452, 7.226, 21.038], [1.014, 5.761, 5.708], [1.735, 9.149, 10.804], [1.554, 8.78, 16.096], [2.032, 4.522, 6.007], [4.48, 6.949, 11.84], [6.688, 9.287, 10.064], [0.21, 8.219, 6.213], [8.655, 2.147, 9.608], [8.786, 9.761, 7.056], [3.694, 5.373, 9.801], [6.623, 9.384, 8.48], [3.448, 2.837, 9.225], [7.683, 5.137, 8.886], [4.783, 8.536, 12.075], [4.848, 4.446, 7.608], [6.923, 8.059, 6.13], [3.56, 4.6, 5.355], [10.275, 6.236, 9.704], [5.039, 4.348, 11.867], [0.083, 6.417, 8.119], [1.559, 10.225, 9.596], [8.781, 2.547, 8.08], [7.548, 7.987, 10.494], [2.593, 5.134, 12.211], [1.884, 9.428, 12.424], [3.475, 9.258, 12.704], [0.452, 0.403, 5.952], [1.308, 0.436, 12.635], [10.4, 6.648, 6.509], [6.131, 1.59, 6.633], [0.818, 5.179, 10.334], [8.392, 6.82, 12.644], [1.228, 3.154, 5.558], [1.15, 4.543, 11.802], [7.602, 1.926, 7.192], [0.953, 1.858, 6.519], [10.143, 7.57, 10.651], [5.069, 4.354, 6.002], [8.791, 5.649, 9.93], [5.184, 9.188, 10.634], [6.715, 2.236, 11.374], [2.431, 1.623, 7.128], [10.278, 2.245, 7.573], [0.482, 1.478, 11.701], [8.086, 1.468, 10.954], [3.51, 1.493, 8.32], [5.62, 2.829, 5.681], [5.017, 1.381, 7.787], [8.805, 7.928, 11.513], [6.475, 3.833, 11.372], [8.871, 6.285, 6.023], [3.961, 5.479, 11.414], [0.742, 0.995, 10.173], [7.275, 6.494, 6.364], [7.64, 4.262, 12.411], [0.635, 8.085, 14.98], [2.263, 4.556, 7.619], [8.531, 4.134, 7.948], [7.57, 0.008, 10.607], [10.399, 9.663, 6.885], [6.222, 5.468, 5.609], [3.064, 0.186, 9.13], [1.093, 8.437, 13.447], [7.186, 9.444, 6.945], [6.868, 5.957, 16.658], [4.016, 10.205, 26.633], [3.882, 6.58, 23.06], [5.665, 7.7, 22.475], [9.253, 2.558, 24.631], [7.513, 7.765, 26.587], [7.518, 10.207, 26.636], [5.764, 3.806, 26.215], [5.506, 2.914, 22.559], [7.515, 1.147, 25.11], [5.818, 6.549, 20.969], [5.664, 3.877, 20.775], [4.014, 2.512, 26.582], [2.189, 2.153, 22.487], [4.019, 6.392, 25.109], [9.266, 0.028, 24.822], [7.196, 9.105, 22.221], [4.013, 4.955, 26.641], [2.126, 10.439, 21.694], [2.259, 2.552, 24.63], [0.519, 4.952, 26.645], [9.261, 7.806, 24.63], [5.768, 0.029, 24.818], [3.644, 3.827, 22.677], [3.278, 2.046, 20.705], [2.683, 7.529, 18.302], [2.354, 5.357, 22.273], [9.572, 6.095, 17.162], [0.854, 6.591, 22.997], [5.768, 9.057, 26.208], [5.762, 2.555, 24.627], [4.003, 3.572, 19.602], [7.514, 4.956, 26.645], [9.516, 2.834, 22.263], [0.985, 5.184, 18.388], [0.509, 2.51, 26.586], [9.263, 3.806, 26.22], [4.267, 0.197, 21.105], [5.767, 5.276, 24.825], [3.999, 1.308, 23.06], [7.516, 6.395, 25.115], [9.069, 9.732, 20.733], [5.079, 1.765, 18.722], [2.269, 9.054, 26.208], [0.52, 6.389, 25.113], [2.441, 9.615, 17.694], [7.569, 0.008, 14.494], [2.275, 7.801, 24.623], [7.508, 2.513, 26.588], [4.023, 7.762, 26.581], [9.267, 5.28, 24.833], [2.168, 8.425, 22.608], [4.015, 1.143, 25.108], [8.932, 8.069, 22.233], [4.175, 9.087, 22.316], [5.974, 1.222, 21.644], [6.966, 0.294, 17.51], [0.524, 7.76, 26.58], [0.383, 7.193, 19.619], [2.267, 5.274, 24.823], [9.266, 9.058, 26.213], [6.094, 8.831, 12.987], [1.589, 0.851, 17.251], [0.517, 10.201, 26.638], [7.284, 5.208, 21.169], [9.555, 5.661, 19.212], [8.703, 6.782, 20.734], [2.264, 0.026, 24.819], [0.515, 1.142, 25.112], [2.265, 3.805, 26.215], [0.95, 3.805, 22.349], [5.768, 7.804, 24.623], [1.146, 2.94, 11.816], [7.577, 0.277, 21.004], [8.258, 1.136, 22.377], [2.54, 5.182, 16.284], [5.029, 3.745, 16.163], [5.31, 0.187, 18.293], [7.48, 3.704, 22.605], [1.929, 6.57, 19.406], [7.619, 9.063, 13.893], [7.339, 3.097, 17.428], [0.266, 9.023, 22.252], [8.303, 7.343, 16.329], [8.104, 8.195, 17.636], [7.996, 1.425, 19.732], [2.665, 4.952, 20.26], [7.502, 6.566, 22.977], [8.023, 1.621, 17.929], [8.808, 5.255, 13.224], [3.73, 9.995, 19.308], [0.065, 1.544, 20.69], [9.266, 4.209, 20.698], [8.872, 9.191, 12.522], [0.71, 6.436, 15.164], [6.442, 4.714, 17.623], [6.094, 10.05, 19.971], [4.301, 10.187, 16.984], [0.992, 9.85, 19.36], [3.384, 3.637, 16.34], [3.003, 3.142, 17.908], [9.548, 1.591, 17.336], [8.552, 5.284, 14.792], [0.413, 10.396, 20.804], [0.0, 4.965, 12.861], [0.243, 3.78, 16.115], [2.431, 2.528, 15.378], [0.406, 1.415, 23.104], [4.997, 4.997, 18.423], [0.203, 1.055, 14.974], [0.75, 5.31, 16.51], [7.546, 5.147, 19.006], [7.101, 7.93, 15.198], [0.85, 1.895, 16.124]]}, "structure_after_r2SCAN": {"cell_angstrom": [10.5, 10.5, 32.0], "elements": "O O O O O O Si O O O O Si O Si O O O O O O Si Si O O O Si O O Si Si O O Si O O O Si Si O O O Si O Si O Si O O O O O Si Si Si O O Si Si O Si O Si O Si O O O Si O O O Si O O O Hf O O O Hf Hf Hf O O O Hf Hf O O O O O O O O O O O Hf O O Hf O Hf O Hf O O Hf Hf O O Hf O O Hf Hf Hf O O O O O Hf Hf Hf O O O O O O Hf O O O Hf Hf O O Hf Hf O O O V O O O V O V V O O V O O O O V V O O O O O V O O O V O O O V O O O O O O V O O V", "tags": "100011010110110101000100011010111101001101001011100110001101101100100010121122221211212212122221111112212112212121122112222121111212211211122212111111111111111111111111111111111111111111", "positions_angstrom": [[9.614, 8.423, 15.224], [0.661, 9.747, 8.331], [6.392, 0.08, 6.066], [7.056, 6.276, 7.956], [9.404, 1.551, 11.962], [6.615, 4.419, 9.864], [3.548, 4.322, 8.578], [2.628, 7.368, 21.006], [1.014, 5.761, 5.708], [1.75, 9.171, 10.805], [1.638, 8.926, 16.083], [2.032, 4.522, 6.007], [4.5, 6.965, 11.832], [6.711, 9.312, 10.061], [0.21, 8.219, 6.213], [8.666, 2.173, 9.617], [8.786, 9.761, 7.056], [3.692, 5.382, 9.798], [6.623, 9.384, 8.48], [3.448, 2.837, 9.225], [7.683, 5.137, 8.886], [4.824, 8.546, 12.066], [4.848, 4.446, 7.608], [6.923, 8.059, 6.13], [3.56, 4.6, 5.355], [10.273, 6.246, 9.696], [5.019, 4.354, 11.872], [0.083, 6.417, 8.119], [1.561, 10.234, 9.587], [8.781, 2.547, 8.08], [7.587, 8.024, 10.5], [2.585, 5.185, 12.209], [1.947, 9.487, 12.405], [3.532, 9.292, 12.696], [0.452, 0.403, 5.952], [1.387, 0.497, 12.609], [10.4, 6.648, 6.509], [6.131, 1.59, 6.633], [0.809, 5.188, 10.331], [8.498, 6.905, 12.689], [1.228, 3.154, 5.558], [1.153, 4.572, 11.797], [7.602, 1.926, 7.192], [0.953, 1.858, 6.519], [10.171, 7.594, 10.625], [5.069, 4.354, 6.002], [8.787, 5.67, 9.929], [5.209, 9.198, 10.628], [6.775, 2.293, 11.44], [2.431, 1.623, 7.128], [10.278, 2.245, 7.573], [0.518, 1.508, 11.683], [8.112, 1.5, 10.968], [3.51, 1.493, 8.32], [5.62, 2.829, 5.681], [5.017, 1.381, 7.787], [8.854, 7.978, 11.504], [6.478, 3.877, 11.394], [8.871, 6.285, 6.023], [3.96, 5.501, 11.41], [0.75, 1.012, 10.157], [7.275, 6.494, 6.364], [7.606, 4.398, 12.438], [0.718, 8.214, 14.978], [2.263, 4.556, 7.619], [8.531, 4.134, 7.948], [7.552, 0.058, 10.604], [10.399, 9.663, 6.885], [6.222, 5.468, 5.609], [3.064, 0.186, 9.13], [1.15, 8.525, 13.442], [7.186, 9.444, 6.945], [6.994, 6.119, 16.678], [4.191, 10.332, 26.603], [4.052, 6.718, 23.028], [5.825, 7.824, 22.445], [9.427, 2.685, 24.602], [7.687, 7.892, 26.558], [7.693, 10.334, 26.606], [5.938, 3.933, 26.186], [5.678, 3.035, 22.526], [7.69, 1.274, 25.081], [5.989, 6.683, 20.937], [5.824, 4.002, 20.747], [4.189, 2.639, 26.553], [2.358, 2.27, 22.454], [4.193, 6.519, 25.08], [9.44, 0.155, 24.792], [7.351, 9.245, 22.167], [4.188, 5.082, 26.611], [2.289, 10.565, 21.662], [2.433, 2.679, 24.6], [0.693, 5.079, 26.615], [9.435, 7.933, 24.6], [5.942, 0.156, 24.788], [3.813, 3.952, 22.636], [3.452, 2.167, 20.672], [2.826, 7.689, 18.277], [2.52, 5.479, 22.245], [9.698, 6.242, 17.155], [1.039, 6.716, 22.967], [5.943, 9.184, 26.178], [5.936, 2.682, 24.598], [4.142, 3.706, 19.579], [7.688, 5.084, 26.615], [9.689, 2.961, 22.232], [1.144, 5.338, 18.364], [0.683, 2.637, 26.556], [9.437, 3.934, 26.19], [4.433, 0.321, 21.055], [5.942, 5.403, 24.796], [4.173, 1.43, 23.026], [7.69, 6.522, 25.086], [9.247, 9.856, 20.725], [5.21, 1.896, 18.679], [2.444, 9.181, 26.178], [0.694, 6.516, 25.083], [2.556, 9.773, 17.654], [7.592, 0.106, 14.393], [2.449, 7.928, 24.594], [7.683, 2.641, 26.558], [4.197, 7.89, 26.551], [9.442, 5.407, 24.803], [2.348, 8.556, 22.582], [4.19, 1.27, 25.078], [9.104, 8.208, 22.198], [4.352, 9.219, 22.274], [6.145, 1.345, 21.609], [7.09, 0.428, 17.452], [0.699, 7.887, 26.55], [0.55, 7.344, 19.609], [2.442, 5.401, 24.793], [9.441, 9.186, 26.183], [6.145, 8.805, 12.972], [1.702, 1.016, 17.232], [0.691, 10.328, 26.609], [7.442, 5.336, 21.14], [9.722, 5.808, 19.2], [8.876, 6.921, 20.715], [2.438, 0.153, 24.789], [0.689, 1.269, 25.083], [2.439, 3.933, 26.186], [1.118, 3.926, 22.314], [5.943, 7.932, 24.594], [1.171, 2.972, 11.798], [7.722, 0.386, 21.001], [8.416, 1.271, 22.357], [2.663, 5.322, 16.256], [5.17, 3.922, 16.126], [5.427, 0.318, 18.253], [7.645, 3.828, 22.575], [2.092, 6.717, 19.385], [7.672, 9.138, 13.854], [7.444, 3.223, 17.458], [0.443, 9.144, 22.235], [8.397, 7.485, 16.342], [8.218, 8.338, 17.653], [8.162, 1.49, 19.69], [2.821, 5.09, 20.234], [7.667, 6.708, 22.947], [8.147, 1.734, 17.899], [8.83, 5.313, 13.254], [3.871, 10.127, 19.261], [0.23, 1.672, 20.665], [9.446, 4.348, 20.68], [8.924, 9.267, 12.482], [0.813, 6.568, 15.156], [6.58, 4.855, 17.621], [6.229, 10.176, 19.929], [4.408, 10.343, 16.94], [1.14, 9.977, 19.336], [3.522, 3.796, 16.313], [3.14, 3.295, 17.888], [9.655, 1.712, 17.262], [8.606, 5.345, 14.826], [0.569, 10.517, 20.788], [0.01, 4.982, 12.871], [0.352, 3.93, 16.076], [2.558, 2.683, 15.352], [0.58, 1.53, 23.074], [5.134, 5.138, 18.408], [0.338, 1.214, 14.927], [0.862, 5.455, 16.496], [7.705, 5.29, 18.993], [7.191, 8.056, 15.206], [0.965, 2.054, 16.09]]}, "notes_on_the_results": {"note": "This is one small cell. Its step scatters from cell to cell by 0.6 to 1.2 V, depending on the layer, so only the mean of many is a prediction. A state's shares are as the DFT code divides it among the atoms, and another division would give other shares. In 27 of the 111 cells in the mean, cutting 3 bonds or fewer would part the two films. The other 84 have a mean shift of −0.61 ± 0.08 V."}, "run_times": ["melt and quench of 2 cells with the learned potential PET-MAD, 64 runs (186 atoms): 2,496 to 8,073 s each on 4 vCPUs (AMD EPYC, Intel Xeon).", "r²SCAN relaxation, 127 runs (186 atoms): 136 to 1,476 s each on 16 vCPUs (AMD EPYC, Intel Xeon).", "HSE06 single point, 4 runs (186 atoms): 783 to 1,793 s each on 16 vCPUs (AMD EPYC, Intel Xeon)."]}